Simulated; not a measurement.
{"formula": "RbP", "space_group": "Pnma", "property": "band gap", "method": {"name": "HSE06, without phonons or spin–orbit coupling", "program": "dft", "known_error": "In our tests HSE06 closed several narrow gaps, of up to 0.3 eV, and an optical one of 0.75 eV. A zero can also be false where the real crystal has a lower symmetry."}, "structure": {"cell": {"a": 19.354, "b": 3.845, "c": 6.39}, "sites": [["Rb", "4c", 0.0351, 0.25, 0.2354], ["Rb", "4c", 0.2855, 0.25, 0.9177], ["P", "4c", 0.1118, 0.25, 0.7392], ["P", "4c", 0.3617, 0.25, 0.4176]], "relaxed_in": "r²SCAN+rVV10", "starting_structure": "a calculated one from the Open Quantum Materials Database"}, "values": {"band_gap_eV": 0.0}, "ground_state": {"method": "r²SCAN+rVV10", "program": "dft", "energy_above_hull_meV_per_atom": 89, "band_gap_eV": 0.0, "magnetic_order": "none"}, "notes_on_the_results": {"notes": ["The remaining notes are on the crystal's structure and ground state.", "The crystal's relaxation began in space group P2_12_12_1 with 16 atoms in the primitive cell, and ended within 0.03 Å of the higher symmetry of space group Pnma.", "Another structure of this formula, one built by analogy with a form of RbSb, in space group P2_1/c, lies 86 meV per atom below the crystal."]}, "run_times": {"this_property": ["HSE06 single point with band energies (16 atoms, 30 k-points, bands at 5 k-points): 23 s on 32 vCPUs (Intel Xeon)."]}}